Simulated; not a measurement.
{"formula": "Ba2MnPdO6", "space_group": "R-3m", "property": "lattice thermal conductivity", "of": {"temperature_K": 300}, "method": {"name": "harmonic phonons by finite displacements in r²SCAN+U", "program": "Our DFT code for the forces and phonopy 4.13 for the interpolation, with our own scripts for the force constants and sums", "known_error": "In our tests of r²SCAN, 11 of 136 crystals with a measured structure had an imaginary mode, and in 7 crystals whose lowest mode was at 20i to 73i cm⁻¹, VASP's lay within 9 cm⁻¹ of it."}, "notes": ["Its magnetic state has less symmetry than its space group, as has any distortion that comes with it, which can split modes, and where it makes two kinds of one named point, the softer is listed.", "The remaining notes are on the crystal's structure and ground state.", "In our tests on oxides, the gap in r²SCAN with a U missed measured ones by 0.5 eV on average, and was about as often too wide as too narrow.", "r²SCAN+U can choose the wrong magnetic order, or give one to a crystal that really has none."], "caution": "Some of these results are doubtful; see the notes after them.", "structure": {"cell": {"a": 5.717, "c": 28.336}, "sites": [["Ba", "6c", 0, 0, 0.1227], ["Ba", "6c", 0, 0, 0.2902], ["Mn", "3a", 0, 0, 0], ["Mn", "3b", 0, 0, 0.5], ["Pd", "6c", 0, 0, 0.4099], ["O", "18h", 0.149, 0.851, 0.4574], ["O", "18h", 0.1569, 0.8431, 0.04]], "relaxed_in": "r²SCAN+U (U = 1.7 eV on Mn)", "starting_structure": "a calculated one from the Alexandria database"}, "values": {"conductivity_W_per_m_K": null}, "ground_state": {"method": "r²SCAN+U", "program": "our DFT code", "energy_above_hull_meV_per_atom": 52, "magnetic_order": "antiferromagnetic", "kind_of_order_is_decided_in_this_method": false}, "notes_on_the_results": {"notes": ["No conductivity was calculated, since the Boltzmann equation needs every phonon to be real.", "There are imaginary modes at 6 of the 6 wavevectors that were calculated. The lowest calculated mode is 109i cm⁻¹ at Γ. It has 100% of its kinetic energy on O, and moves the atoms mostly perpendicular to c. O moves furthest. So the crystal would distort at 0 K, unless zero-point motion prevents it. Heat can make such a structure stable, which harmonic phonons can't show.", "The remaining notes are on the crystal's structure and ground state.", "The magnetic order is undecided, since the lowest states are too close to rank with confidence."]}, "run_times": {"this_property": ["Our DFT code, r²SCAN+U single point, 160 runs (spin-polarised): from 83 s (40 atoms, 120 k-points) to 8.9 min (80 atoms, 60 k-points) on 16 vCPUs, summing to 13 h.", "Our DFT code, PBEsol+U single point, 6 runs (40 atoms, 16 k-points, spin-polarised): 21 to 66 s each on 4 vCPUs, summing to 3.9 min.", "Our DFT code, PBEsol+U single point, 2 runs (40 atoms, spin-polarised): 18 s (80 k-points) and 24 s (96 k-points) on 16 vCPUs (AMD EPYC).", "Our DFT code, PBEsol+U search for the lowest filling of the orbitals (40 atoms, 9 k-points, spin-polarised, light settings): 18 s on 4 vCPUs (AMD EPYC).", "Our DFT code, PBEsol+U relaxation (40 atoms, 32 k-points, spin-polarised, 12 steps): 29 s on 16 vCPUs (AMD EPYC).", "Our DFT code, PBEsol+U single point with band energies, 3 runs (40 atoms, 80 k-points, spin-polarised): from 38 s (bands at 30 k-points) to 67 s (bands at 109 k-points) on 16 vCPUs (AMD EPYC), summing to 2.5 min.", "Our DFT code, PBEsol+U DFPT permittivity and Born charges with their ground state (40 atoms, 80 k-points, further k-points of its own for the field's response, spin-polarised): 9.2 min on 16 vCPUs (Intel Xeon).", "phonopy, phonon spectrum and thermal properties from given force constants (20 atoms): 9 s on 4 vCPUs (AMD EPYC).", "phonopy, phonon density of states from given force constants (20 atoms): 4 s on 4 vCPUs (AMD EPYC).", "Together these used 213 vCPU-hours."]}}